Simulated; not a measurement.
{"formula": "YSc5P6", "space_group": "C2/m", "property": "plasma frequency and Fermi velocity", "method": {"name": "r²SCAN", "program": "The DFT code and BoltzTraP2 26.3.1", "known_error": "In our tests on 28 metals, its plasma frequencies missed the measured ones by 13% in the median and were mostly too high, most of all in the magnets Fe and FeSn, at 1.7 and 2.6 times the measured."}, "notes": ["BoltzTraP2 interpolated the bands from 282 irreducible k-points. The sums over the Fermi surface are at 300 K, without spin–orbit coupling. The plasma frequency is Drude's, unscreened. All electrons are taken to have one mean free path λ, which isn't calculated. Correlations that make electrons heavier are left out."], "structure": {"cell": {"a": 6.592, "b": 11.42, "c": 6.594, "beta": 109.52}, "sites": [["Y", "2a", 0, 0, 0], ["Sc", "2d", 0, 0.5, 0.5], ["Sc", "4g", 0, 0.3329, 0], ["Sc", "4h", 0, 0.1649, 0.5], ["P", "4i", 0.2571, 0, 0.7453], ["P", "8j", 0.2437, 0.329, 0.7444]], "relaxed_in": "r²SCAN", "starting_structure": "a calculated one from the Alexandria database"}, "values": {"plasma_frequency_eV": 2.53, "rms_fermi_velocity_1e5_m_per_s": 6.98, "resistivity_times_mean_free_path_1e-16_ohm_m2": 54.6, "lowest_plasma_frequency_eV": 2.5, "highest_plasma_frequency_eV": 2.55, "resistivity_times_mean_free_path_along_best_axis_1e-16_ohm_m2": 53.3, "resistivity_times_mean_free_path_along_worst_axis_1e-16_ohm_m2": 56.2}, "ground_state": {"method": "r²SCAN", "program": "dft", "energy_above_hull_meV_per_atom": 17, "magnetic_order": "none"}, "notes_on_the_results": {"notes": ["The plasma frequency is 2.55 eV at 3° from the normal to the ab plane, 2.53 at 3° from a and 2.50 along b, with a root mean square of 2.53. On their own k-mesh, these sums have 0.098 states per eV and atom at the Fermi level.", "The resistivity times λ is 53.3 × 10⁻¹⁶ Ω m² normal to the ab plane, 54.5 along a and 56.2 along b, with a harmonic mean of 54.6."]}, "run_times": {"this_property": ["r²SCAN single point with band energies, 3 runs (12 atoms, 192 k-points): from 13 s (bands at 94 k-points) to 17 s (bands at 320 k-points) on 16 vCPUs (AMD EPYC), summing to 45 s.", "BoltzTraP2, band interpolation and Boltzmann transport, 2 runs (12 atoms, 6 bands): 6 s (282 irreducible k-points) and 7 s (94 irreducible k-points) on 4 vCPUs (AMD EPYC).", "Together these used 13 vCPU-minutes."]}}